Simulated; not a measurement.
{"formula": "SrAgBiCl6", "space_group": "P-31c", "property": "Bader charges", "method": {"name": "r²SCAN+rVV10, with Bader's analysis of the density", "program": "our DFT code", "known_error": "In our tests on over 100 crystals, our DFT code's and VASP's mean charges of an element differed by 0.01 e in the median, and by about 0.3 e at most, in perchlorates, where our DFT code's match a calculation with all the electrons."}, "notes": ["A Bader charge is not an oxidation state: in a salt it's usually smaller, and in an alloy it also counts how the atoms share the space.", "Our own script averages the atoms' charges, and gives any maximum of the density on a bond between two like atoms of a non-metal or metalloid to those atoms.", "The values leave out spin–orbit coupling.", "The remaining notes are on the crystal's structure and ground state.", "r²SCAN+rVV10 puts Cu's and Ag's filled d levels too high, so such a compound's gap is typically 1 to 2 eV too narrow, and can close.", "With spin–orbit coupling a gap in r²SCAN+rVV10 is usually too narrow, so it needn't be nearer the real one than the gap without."], "values": {"mean_charges_e": {"Ag": 0.67, "Sr": 1.63, "Bi": 1.73, "Cl": -0.67}, "mean_basin_volumes_Å3": {"Ag": 20.2, "Sr": 18.9, "Bi": 20.4, "Cl": 32.2}}, "structure": {"cell": {"a": 7.089, "c": 11.678}, "sites": [["Ag", "2b", 0, 0, 0], ["Sr", "2c", "1/3", "2/3", 0.25], ["Bi", "2d", "2/3", "1/3", 0.25], ["Cl", "12i", 0.0179, 0.3428, 0.6208]], "relaxed_in": "r²SCAN+rVV10", "starting_structure": "a calculated one from the Alexandria database"}, "ground_state": {"method": "r²SCAN+rVV10", "program": "our DFT code", "energy_above_hull_meV_per_atom": 52, "magnetic_order": "none"}, "run_times": {"this_property": ["Our DFT code, r²SCAN+rVV10 single point with Bader charges (18 atoms, 81 k-points): 43 s on 4 vCPUs (Intel Xeon)."]}}